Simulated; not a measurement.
{"formula": "YbAcON", "space_group": "Pca2_1", "property": "spin–orbit splittings at the band edges", "method": {"name": "r²SCAN with spin–orbit coupling", "program": "dft", "known_error": "In our tests on 11 semiconductors with no atom heavier than tellurium, r²SCAN's split-off energies were typically 5% under the measured ones (in Carrier and Wei, arXiv:cond-mat/0403409), while its gaps are usually too narrow, and its spin splittings have had only one test against measurement (Sakano et al., arXiv:1205.3005)."}, "notes": ["The bands, and so the gap, were made self-consistent with spin–orbit coupling, with no atom moved.", "The remaining notes are on the crystal's structure and ground state.", "r²SCAN binds trivalent Yb too weakly, by about 0.6 eV for each Yb atom beyond its usual error, and divalent YbCl₂ by 0.4, in our tests against measurement.", "r²SCAN puts ytterbium's filled 4f states too high, so the real gap may be much wider than r²SCAN's.", "With spin–orbit coupling a gap in r²SCAN is usually too narrow, so it needn't be nearer the real one than the gap without."], "values": {"r²SCAN_gap_without_the_coupling_eV": 0.17, "r²SCAN_gap_with_the_coupling_eV": 0.0}, "structure": {"cell": {"a": 6.641, "b": 8.426, "c": 5.823}, "sites": [["Yb", "4a", 0.0777, 0.112, 0], ["Ac", "4a", 0.0587, 0.6421, 0.0045], ["O", "4a", 0.1032, 0.0961, 0.6206], ["N", "4a", 0.0652, 0.6424, 0.5512]], "relaxed_in": "r²SCAN", "starting_structure": "a calculated one from the Open Quantum Materials Database"}, "ground_state": {"method": "r²SCAN", "program": "dft", "energy_above_hull_meV_per_atom": 111, "magnetic_order": "none"}, "notes_on_the_results": {"notes": ["With the coupling any gap is under 0.05 eV in this functional, so there are no band edges to tell of.", "The remaining notes are on the crystal's structure and ground state.", "One compound that might be among its lowest competing phases, YbAc₉ (structure by analogy, space group Amm2, with 20 atoms in its primitive cell), went uncalculated, so the energy above the hull may be too low.", "Spin–orbit coupling takes the ground state's density of states at the Fermi level from 0.00 to 1.39 per eV per atom."]}, "run_times": {"this_property": ["r²SCAN+SOC single point with band energies (16 atoms, 48 k-points, with a search for the band edges over many further k-points): 8.7 min on 16 vCPUs (AMD EPYC)."]}}